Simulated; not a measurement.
{"formula": "RbMgPuBr6", "space_group": "P-31c", "property": "band gap", "method": {"name": "HSE06, without phonons or spin–orbit coupling", "program": "dft", "known_error": "We have no test on such magnets, and in our tests on four magnetic dioxides of actinides HSE06 missed the measured gap by 0.3 eV on average."}, "notes": ["The least direct gap is taken within one spin.", "Spin–orbit coupling, which is left out, splits a partly filled f shell, and may change this gap markedly.", "The remaining notes are on the crystal's structure and ground state.", "A partly filled 5f shell has several states in r²SCAN, and a calculation can end in one that is up to 0.1 eV per atom above the lowest, with another gap and another ranking of the magnetic orders.", "r²SCAN puts the filled 5f levels of plutonium too high and the empty ones too low, so the real gap may be much wider than r²SCAN's, as it was by 1.5 to 2 eV in our tests of three dioxides.", "r²SCAN+rVV10 can choose the wrong magnetic order, or give one to a crystal that really has none."], "caution": "The crystal's structure or ground state is in some doubt; see the notes after the results.", "values": {"band_gap_eV": 3.41, "gap_type": "indirect", "valence_top_at": "Γ", "conduction_bottom_at": "M", "least_direct_gap_eV": 3.45, "least_direct_gap_at": "Γ", "band_gap_with_spin_orbit_eV": null}, "structure": {"cell": {"a": 7.233, "c": 14.37}, "sites": [["Rb", "2b", 0, 0, 0], ["Mg", "2c", "1/3", "2/3", 0.25], ["Pu", "2d", "2/3", "1/3", 0.25], ["Br", "12i", 0.0205, 0.3823, 0.1399]], "relaxed_in": "r²SCAN+rVV10", "starting_structure": "a calculated one from the Alexandria database"}, "ground_state": {"method": "r²SCAN+rVV10", "program": "dft", "energy_above_hull_meV_per_atom": 50, "band_gap_eV": 1.07, "band_gap_with_spin_orbit_eV": 0.92, "magnetic_order": "ferromagnetic", "kind_of_order_is_decided_in_this_method": false}, "notes_on_the_results": {"notes": ["Both edges belong to the majority spin.", "HSE06 with spin–orbit coupling isn't set up here for magnets. The change that the coupling makes in r²SCAN+rVV10 would leave a gap of 3.27 eV, but what it does to this partly filled shell there needn't hold in HSE06.", "The remaining notes are on the crystal's structure and ground state.", "The ground state's moments on plutonium are the spins alone, without the orbital moments that spin–orbit coupling brings. The real moments on plutonium, and their order, may be quite different, or they may vanish.", "The magnetic order is undecided, since the lowest states are too close to rank with confidence.", "A distortion to a lower symmetry strains the crystal by up to 0.2% and shifts atoms by up to 0.02 Å, which is averaged out in the structure that is given."]}, "run_times": {"this_property": ["HSE06 single point with band energies, 2 runs (18 atoms, 12 k-points, bands at 3 k-points, spin-polarised): 6.1 to 6.3 min each on 32 vCPUs (Intel Xeon).", "PBEsol+U single point, 2 runs (18 atoms, 4 k-points, spin-polarised): 15 s to 3.6 min each on 4 vCPUs (Intel Xeon).", "PBEsol+U search for the lowest filling of the orbitals (18 atoms, 4 k-points, spin-polarised, light settings): 5.2 min on 4 vCPUs (Intel Xeon).", "Together these used 7.2 vCPU-hours."]}}